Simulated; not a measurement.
{"film": "amorphous In–Ti oxide (In:Ti = 5:1)", "defect": "a proton", "series": "Protons in whole cells of amorphous oxides, from film to film", "method": "Plane-wave PAW DFT in our DFT code, at the one k-point (¼, ¼, ¼) and at the film's own fixed lattice. r²SCAN found the structures, with the middle of a smooth cutoff at 330 eV in the searches and then at 540 eV. HSE06, DD-PBE0 and HISS are single points at those structures, at 510 eV. DD-PBE0 has 1/ε∞ = 0.24 of exact exchange, by the film's calculated ε∞, and HISS is a double range-separated hybrid. An even number of electrons was relaxed without spin, and then tested for a lower magnetic state in r²SCAN, but in the hybrids' single points only where Ti has about a fifth or more of r²SCAN's highest filled level. \"HSE06, relaxed\" has each structure converged again in HSE06. The search alone was at the k-point (½, ½, ½). A site is named by the metals about its O in the perfect film. The proton was relaxed from three starts on every O, and from more on the lower ones, with no anneal of the film. The hydride was relaxed in holes throughout the cell, and again about the lowest. No search was made for single electrons on one or two Ti ions, which r²SCAN may not hold. A minimum or a hop wasn't kept if its atoms that move over 0.5 Å are 20 or more, and form a chain across the cell, and so join their own images. A glass can relax for good when it's disturbed. So at low or limiting minima the defect was undone and the film relaxed, and any gain of over 0.05 eV was added back there, and at each minimum that is nearer to that film than to the first. That test can miss a gain, so a low site may still owe some of its depth to one. It can also find a gain that a form hadn't taken, which puts that form too high. At −1, H was also searched throughout the cell as a hydroxyl beside two electrons that metals trap, mostly by drawing two metals together as the O between them made way, or by making room for a lone pair on any Sn, Sb or Ge. That search was at (¼, ¼, ¼), and passed over any form whose undoing left the glass itself lower. Each such form has its own correction for images. It had no hops, so how fast it arises is unknown. Hops between those minima were then tried in rounds, the likeliest to carry the flow first, by nudged elastic bands or from guessed saddles, and each saddle was converged and relaxed down both sides. It gets the lesser of their gains, and lies no lower than either. A converged elastic band also joins its own ends, at its top, and a low one that failed to was run longer, with twice the images. A band can step over a narrow saddle or a gain, or pass through a minimum or a hop that spans the cell, and so may join its ends too low. The search paired only minima whose O lie within 3.5 Å in the perfect film, and tried at most two hops between two O. But the film can shift two O together, so a last stage also allowed pairs whose O lie further apart, and any hop that was guessed to be low. It tried those that were likely to lower the way across, in up to six rounds. The long-range barrier is the top of the lowest way that was found from a site to its own periodic image, over the cell's lowest site, without the zero-point energy. The diffusivity D is that of one defect in equilibrium on the whole periodic network, as the mean of three axes. The search aims at the lowest way in any direction, so D is often that of one channel, which repeats from cell to cell. Rates are from harmonic transition-state theory with quantum modes and no thermal expansion, times Skodje and Truhlar's tunnelling factor for a parabolic barrier. A prefactor is one saddle's rate divided by exp(−barrier/kT), so it includes the zero-point energy, which the barrier leaves out. Every method's rate has r²SCAN's prefactor, in which any other mode within 15 cm⁻¹ of zero counts as 15. The modes are the whole cell's, at the search's settings. A site's share of the time includes its vibrations' free energy, and a rate from the lowest site counts only for that site's share. Only the sites and saddles that matter most were converged at 540 eV, and have their own hybrids and modes. The rest keep the search's energies, moved as those moved on average, though a hybrid can reorder them by a few tenths of an eV. A step's free energy is never taken as lower than that of either end. Where unconverged minima more than halved D in that way, the weightiest were converged too. A missed hop would make D too low, and a missed deeper site too high. A real film also has rarer and deeper sites than one cell, and other defects that trap, so fewer defects should move more slowly there. A formation energy has the Fermi level at the same method's conduction edge, with the atoms at rest, counts O from ½O₂ and H from ½H₂, and has Kumagai and Oba's correction for a charge's images, as the mean over the cell's converged structures at that charge. The level is the Fermi level at which the lowest forms that were found at the two charges tie, wherever they lie in the cell. It's counted from that edge, so one in the gap is negative. D at the edge is for the Fermi level at the conduction edge, if the proton freely becomes the cell's lowest hydride or, where that was searched, its lowest hydroxyl beside two trapped electrons, which are assumed not to move. It counts H's own three modes in each. A hydride can in fact hop, which may raise it by several decades where the (+1/−1) level is in the gap, while a lower form at −1 would lower it. A metal counts as bonded to O and to H within 2.65 and 2.45 Å for In and 2.55 and 2.3 Å for Ti. A bond to O is broken or made if it passes that by 0.15 Å on both sides.", "film's_making": "The film is modelled by 6 cubic and periodic cells of 155 atoms, with no surface and no hydrogen of their own. They're fully oxidised (In at +3, Ti at +4), so no cation dopes them, and they have no carriers. A learned potential cooled each from a melt, at 30 K/ps from 1,900 to 700 K, at no pressure. Its cations began mixed at random, and cells so small can't show whether they would separate. 1 more of this film's cells was dropped for beginning to crystallise. r²SCAN relaxed the cells to zero pressure, though a cube keeps a shear stress, mostly of 1 to 2 GPa, and aged them: it put a vacancy (neutral, and +2) or a proton at each O, or a hydride beside each metal atom, relaxed, undid that and relaxed again, and kept forms that were over 0.04 eV lower with no O–O or metal–metal bond. A wider search can still find lower ones. A sputtered or ALD film isn't made so, and its structure may differ.", "known_errors": "The following tests are of the same methods in amorphous In–Ga–Zn oxides, and not in this film. In six cells of different compositions, r²SCAN's search went on with more starts at every O and about 70% more hops, but within its limits on which minima it pairs. That moved the barrier by at most 0.04 eV (3%), and D at 300 °C by at most 0.4 of a decade. An anneal by a learned potential, of 32 ps at up to 900 K, then led to a deeper site in two, by 0.12 and 0.18 eV (9 and 15% of the barrier, and about a decade in D), or in all six, by up to 0.5, if changes that span the cell count. In 14 cells the lowest site and the two weightiest saddles were converged again in a cell eight times as large, in r²SCAN at the lower cutoff and with no new search. The heights of 27 saddles moved by 0.12 eV (root mean square; 9% of the mean barrier), and by up to 0.3, while 1 didn't converge. None of those cells was of lowered density. Some of a site's depth in a hybrid may be a gain of the film's that r²SCAN lacks. The remaining tests were of single hops in such films. At the full cutoff and with opposite finite differences, 12 hops' r²SCAN prefactors moved by 0.08 of a decade (root mean square; 20%), but the harmonic approximation itself wasn't tested. At the same structures, 31 r²SCAN barriers differed in VASP by 0.05 eV (root mean square; 6%). Against the RPA at the same structures, 36 barriers of defects with H were on average 12% lower in r²SCAN, and 7 to 8% in HSE06 and DD-PBE0, while HISS's scattered by 12%. For 24 of bare vacancies, the root mean square difference was 5% in HSE06 and DD-PBE0, 10% in r²SCAN and 14% in HISS.", "lab_check": "Nothing that this method gives for defects in this film has been checked against measurements. Against six measured amorphous oxides with Sn or Mg, HSE06's gaps were on average 31% too narrow, and HISS's and DD-PBE0's 12 and 15% off (root mean squares). What follows is of the same method in oxides of In, Ga and Zn alone. For H⁺ in crystalline In₂O₃, HSE06's diffusivity at 450 °C was 6 times the measured one, within our bar of 30 times, but its activation energy was 44% (0.21 eV) too high, which misses our bar of 25%. In amorphous InGaZnO₄, HSE06's diffusivity (a geometric mean of eight cells) was off from four measured ones by a factor of 12 (from the logarithms' root mean square), within the bar of 30, being about 12 times too low at 100 °C and 19 times too high at 400. Its activation energy was 54% (0.44 eV) over the slope through those four, which misses the bar of 25%, and the other methods' were 46 to 68% over. The search was widened after the first comparison, in which HSE06 had a factor of 14 and 61%. The four are from one study, by way of a later paper's figure, of films rich in H whose ratio we took to be 1:1:1, and don't lie on one line: deuterium's slope up to 200 °C is 0.89 eV, and H's from 300 °C is 1.29. In crystalline ZnO, where we set no bar as measured slopes disagree, HSE06's diffusivity at 300 °C was about 85 times two measured ones, which traps may lower. Models of films' anneals and transistors' drift that were built on like calculations have missed their tests against measurements.", "cell": {"name": "cell 1", "atoms": "In50 Ti10 O95", "side_Å": 12.64, "film's_density_g/cm³": 6.37, "defects_per_cm³": "5e+20"}, "search": "426 relaxations and 361 tried hops (1 of them in the last stage) gave 281 minima and 276 saddles that were kept. Of those, 4 sites and 11 tops were converged at 540 eV and kept, which in r²SCAN at 300 °C have 100% of the defect's time and 93% of the resistance. The main ones are given.", "lowest_sites": [{"site": "O 98 (In3)", "hydrogen": [{"nearest_O_Å": 0.975, "next_O_Å": 1.9, "between_those_O_Å": 2.67, "nearest_O's_metals": "In at 2.09 Å (6 O), In at 2.15 Å (6 O)", "Bader_charge_e": 0.62}], "film's_change": {"furthest_move": "In by 1.39 Å", "move_over_0.5_Å": "1 In", "bonds_broken": "1 In–O", "bonds_made": "2 In–O"}, "over_the_lowest_eV": {"r²SCAN": 0.0, "HSE06": 0.08, "DD-PBE0": 0.06, "HISS": 0.21, "HSE06, relaxed": 0.06}, "share_of_the_defect's_time_in_r²SCAN": {"100 °C": "98%", "400 °C": "85%"}}, {"site": "O 67 (In2Ti)", "hydrogen": [{"nearest_O_Å": 0.986, "next_O_Å": 1.71, "between_those_O_Å": 2.67, "nearest_O's_metals": "In at 2.11 Å (5 O), In at 2.15 Å (6 O)", "Bader_charge_e": 0.62}], "film's_change": {"furthest_move": "O by 0.87 Å", "move_over_0.5_Å": "3 O, 1 In and 1 Ti", "bonds_broken": "5 In–O and 1 Ti–O", "bonds_made": "3 In–O"}, "over_the_lowest_eV": {"r²SCAN": 0.12, "HSE06": 0.0, "DD-PBE0": 0.0, "HISS": 0.0, "HSE06, relaxed": 0.0}, "share_of_the_defect's_time_in_r²SCAN": {"100 °C": "0%", "400 °C": "1%"}}], "lowest_way_across_in_r²SCAN": {"steps": 26, "sites": "O 82 (In2Ti), O 67 (In2Ti), O 60 (In3), O 146 (In3), O 66 (InTi), O 98 (In3), O 147 (In3Ti), O 140 (In2Ti), O 83 (In3), O 81 (In2Ti), O 75 (In3), O 114 (In4), O 75 (In3), O 82 (In2Ti)"}, "limiting_steps": [{"step": "the proton moves to another O", "top": "a saddle", "sites": ["In2Ti", "In3"], "H_moves_Å": 1.79, "film's_change": {"furthest_move": "O by 0.35 Å"}, "hydrogen": [{"nearest_O_Å": 1.22, "next_O_Å": 1.28, "between_those_O_Å": 2.44, "nearest_O's_metals": "In at 2.14 Å (6 O), In at 2.20 Å (5 O), In at 2.21 Å (5 O)", "Bader_charge_e": 0.6}], "atoms_within_3.5_Å_of_the_moving_H_xyz": "H 0.00 0.00 0.00; O -0.47 -0.74 -0.85; O 0.37 1.15 0.44; In -0.91 1.34 -1.45; O 2.18 -0.26 -0.70; Ti 2.32 0.78 0.76; O -1.06 -1.94 1.70; In 1.19 -1.94 -1.63; O 1.75 -0.35 2.20; O -2.29 0.75 1.60; In -1.99 -2.15 -0.34; In -0.94 2.44 1.64; O 0.63 1.48 -2.78; O -1.47 2.98 -0.35; In 0.98 -2.46 2.04; O -3.05 0.78 -1.33; O 2.06 -2.82 0.11", "imaginary_wavenumber_cm⁻¹": 1246, "over_the_lowest_site_eV": {"r²SCAN": 1.46, "HSE06": 1.62, "DD-PBE0": 1.6, "HISS": 1.92, "HSE06, relaxed": 1.57}, "prefactor_from_r²SCAN's_lowest_site_THz": {"100 °C": 3400.0, "200 °C": 910.0, "300 °C": 440.0, "400 °C": 270.0}, "share_of_the_network's_resistance_in_r²SCAN": {"100 °C": "47%", "400 °C": "28%"}}, {"step": "the proton moves to another O", "top": "a saddle", "sites": ["In2Ti", "In2Ti"], "H_moves_Å": 2.03, "film's_change": {"furthest_move": "O by 0.40 Å"}, "hydrogen": [{"nearest_O_Å": 1.151, "next_O_Å": 1.27, "between_those_O_Å": 2.34, "nearest_O's_metals": "Ti at 2.11 Å (6 O), In at 2.18 Å (6 O), In at 2.28 Å (5 O)", "Bader_charge_e": 0.59}], "atoms_within_3.5_Å_of_the_moving_H_xyz": "H 0.00 0.00 0.00; O -0.40 0.91 0.58; O 0.97 -0.68 -0.44; Ti 1.55 0.32 1.15; In -1.86 0.63 -1.15; O -1.61 -1.44 -1.08; O 0.78 -0.78 2.45; O -0.37 1.00 -2.56; In 1.65 0.26 -2.34; In 0.17 -2.47 -1.46; O 2.58 1.34 -0.77; In -1.88 1.97 1.79; O 1.79 2.11 1.88; O -2.51 2.34 -0.21; O 3.24 -0.59 1.11", "imaginary_wavenumber_cm⁻¹": 854, "over_the_lowest_site_eV": {"r²SCAN": 1.44, "HSE06": 1.54, "DD-PBE0": 1.53, "HISS": 1.77, "HSE06, relaxed": 1.49}, "prefactor_from_r²SCAN's_lowest_site_THz": {"100 °C": 840.0, "200 °C": 330.0, "300 °C": 190.0, "400 °C": 130.0}, "share_of_the_network's_resistance_in_r²SCAN": {"100 °C": "25%", "400 °C": "20%"}}, {"step": "the proton turns on its O", "top": "a saddle", "sites": ["In2Ti"], "H_moves_Å": 2.59, "film's_change": {"furthest_move": "O by 0.67 Å", "move_over_0.5_Å": "1 O"}, "hydrogen": [{"nearest_O_Å": 0.975, "next_O_Å": 1.88, "between_those_O_Å": 2.54, "nearest_O's_metals": "Ti at 2.11 Å (6 O), In at 2.25 Å (6 O), In at 2.40 Å (5 O)", "Bader_charge_e": 0.58}], "atoms_within_3.5_Å_of_the_moving_H_xyz": "H 0.00 0.00 0.00; O -0.37 -0.32 -0.85; O 1.75 0.65 0.18; O -0.94 0.43 1.87; Ti 1.48 -1.35 -0.78; In -2.19 0.59 0.12; O 0.72 -2.40 0.64; In 0.96 1.34 2.17; In 0.72 2.64 -0.74; O -1.44 2.87 -0.20; O -2.51 0.78 -1.95; O 0.96 -2.22 -2.23; In -1.76 -0.97 -2.68; O -3.18 -1.33 -0.05; In 0.46 -2.08 2.77", "imaginary_wavenumber_cm⁻¹": 479, "over_the_lowest_site_eV": {"r²SCAN": 1.36, "HSE06": 1.43, "DD-PBE0": 1.41, "HISS": 1.58}, "prefactor_from_r²SCAN's_lowest_site_THz": {"100 °C": 39.0, "200 °C": 34.0, "300 °C": 32.0, "400 °C": 31.0}, "share_of_the_network's_resistance_in_r²SCAN": {"100 °C": "15%", "400 °C": "22%"}, "sets_the_barrier_in": ["r²SCAN"], "notes": ["Converging it again in HSE06 moved an atom by 0.6 Å, to another structure, so that has no value."]}], "long-range_barrier_eV": {"r²SCAN": 1.36, "HSE06": 1.5, "DD-PBE0": 1.48, "HISS": 1.67, "HSE06, relaxed": 1.47}, "its_range_across_methods": {"eV": 0.31, "percent_of_their_mean": 21}, "that_barrier_plus_the_lowest_site's_formation_energy_eV": {"r²SCAN": -0.01, "HSE06": 0.17, "DD-PBE0": 0.46, "HISS": 0.47, "HSE06, relaxed": 0.17}, "level_(+1/−1)_between_the_lowest_forms,_with_H⁻_alone_at_−1,_from_the_conduction_edge_eV": {"r²SCAN": 1.0, "HSE06": 0.9, "DD-PBE0": 0.61, "HISS": 0.64, "HSE06, relaxed": 0.83}, "that_level_with_the_lower_of_H⁻_and_a_hydroxyl_beside_two_trapped_electrons_eV": {"r²SCAN": 0.53, "HSE06": 0.45, "DD-PBE0": 0.15, "HISS": 0.3, "HSE06, relaxed": 0.4}, "methods_agree_on_that_one's_sign": true, "diffusivity": {"100 °C": {"log10_of_D_in_cm²/s": {"r²SCAN": -18.3, "HSE06": -18.9, "DD-PBE0": -18.9, "HISS": -21.8, "HSE06, relaxed": -18.6}, "range_in_decades": 3.6, "log10_of_D_at_the_edge": "the same", "proton's_over_deuteron's_in_r²SCAN": 4.0}, "200 °C": {"log10_of_D_in_cm²/s": {"r²SCAN": -14.6, "HSE06": -15.1, "DD-PBE0": -15.1, "HISS": -17.3, "HSE06, relaxed": -14.9}, "range_in_decades": 2.6, "log10_of_D_at_the_edge": "the same", "proton's_over_deuteron's_in_r²SCAN": 2.7}, "300 °C": {"log10_of_D_in_cm²/s": {"r²SCAN": -12.2, "HSE06": -12.6, "DD-PBE0": -12.6, "HISS": -14.3, "HSE06, relaxed": -12.4}, "range_in_decades": 2.0, "log10_of_D_at_the_edge": "the same", "proton's_over_deuteron's_in_r²SCAN": 2.3}, "400 °C": {"log10_of_D_in_cm²/s": {"r²SCAN": -10.6, "HSE06": -10.9, "DD-PBE0": -10.9, "HISS": -12.2, "HSE06, relaxed": -10.7}, "range_in_decades": 1.6, "log10_of_D_at_the_edge": "the same", "proton's_over_deuteron's_in_r²SCAN": 2.0}}, "Arrhenius_fit_of_D": {"activation_energy_eV": {"r²SCAN": 1.28, "HSE06": 1.34, "DD-PBE0": 1.33, "HISS": 1.61, "HSE06, relaxed": 1.31}, "log10_of_D0_in_cm²/s": {"r²SCAN": -0.9, "HSE06": -0.9, "DD-PBE0": -0.9, "HISS": -0.1, "HSE06, relaxed": -0.9}}, "notes": ["The defect was undone at 37 minima of charge +1, and gains of up to 0.18 eV were added back at 3 of all 281.", "In HSE06, DD-PBE0, HISS and relaxed HSE06 the barrier rests on a top that has only the search's energy, moved as the others' were.", "At 1 of the converged sites and tops the run in relaxed HSE06 failed or moved away, so the HSE06 single point stands in, plus the others' mean change on relaxing.", "At 1 of the sites and tops that matter the run at the full cutoff failed or moved away, so the search's energy stands in."], "run_times": ["rough r²SCAN relaxations of a search, in our DFT code, 43 runs (155 atoms): 35 to 283 s each on 4 vCPUs (AMD EPYC, AMD EPYC 9755, Intel Xeon).", "rough r²SCAN searches for saddles, from guesses or nudged elastic bands, with their descents, in our DFT code, 357 runs (156 atoms): 96 to 3,417 s each on 4 vCPUs (AMD EPYC, AMD EPYC 9755, Intel Xeon).", "r²SCAN relaxation and single point, in our DFT code, 4 runs (156 atoms): 304 to 344 s each on 8 vCPUs (AMD EPYC 9755).", "single points in HSE06, DD-PBE0, HISS, with the search for lower states, in our DFT code, 15 runs (156 atoms): 40 to 81 s each on one H100.", "HSE06 relaxation and single point, in our DFT code, 4 runs (156 atoms): 23 to 24 s each on one H100.", "the whole cell's rough r²SCAN force constants, by finite differences, in our DFT code, 16 runs (156 atoms): 109 to 168 s each on one H100.", "r²SCAN saddle search and single point, in our DFT code, 11 runs (156 atoms): 318 to 1,030 s each on 8 vCPUs (AMD EPYC, AMD EPYC 9755, Intel Xeon).", "HSE06 saddle search and single point, in our DFT code, 11 runs (156 atoms): 29 to 87 s each on one H100.", "the molecule H₂ in each method, in our DFT code (2 atoms): 312 s on 8 vCPUs (Intel Xeon)."]}